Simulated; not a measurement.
{"series": "Lone atoms going under RuAl(110)", "what_changes": "the guest", "about": "These values are gathered from the members' own records, and the series may have further members that aren't given here. A pair of members is compared in the methods that have both. The methods disagree on it if two put it in opposite orders, each by more than any stated margin, and it's otherwise too close to tell if one is within that margin. Signs are counted likewise. A percentage is null where the mean size is within the margin. Agreement between methods doesn't show that they're right.", "quantities": [{"quantity": "the shallow state's energy over that on the face, in eV", "methods_and_checks": ["Plane-wave PAW DFT in VASP 6.6.1, with its usual datasets at 450 eV. rev-vdW-DF2 made the structures, from the proposals of the learned potential PET-MAD. RPBE, BEEF-vdW and r²SCAN+rVV10 are single points on those, with all lengths scaled to each one's own lattice. The face is an ideal one, in a small cell with no other defect, and energies are electronic unless they say otherwise. The shallow zone is the first 2 to 3 Å under the face, and the deep one the next as many. The values are for one atom going under, while any others stay on the face. Our check against measurements, mostly quoted ones, had only lone atoms in pure metals, with no halogen and only two on a lattice site. It added the interstitials' zero-point energies. For the deepest H's energy against the enthalpy of solution in the bulk, in 14 cases (H), rev-vdW-DF2 was off by a mean 0.11 eV (24% of their mean size), and by 21% in the changes between them, which met our mark. The first figure is 42% in RPBE, 52% in BEEF-vdW and 23% in r²SCAN+rVV10. For the face's state against the deepest, beside the enthalpy of segregation, in 15 cases (C, S, Si and H), rev-vdW-DF2 was off by a mean 0.29 eV (23% of their mean size), and by 56% in the changes between them, which missed our mark. The first figure is 25% in RPBE, 25% in BEEF-vdW and 30% in r²SCAN+rVV10. Those on a lattice site were off by 0.70 eV (50%) and 0.75 eV (79%), against measurements that we had marked beforehand as weak. For the barriers against measured ones, most of which are of diffusion in the bulk and were set beside the inner hop's, in 15 cases (C, H, N and O), rev-vdW-DF2 was off by a mean 0.24 eV (18% of their mean size), and by 34% in the changes between them, which missed our mark. The first figure is 17% in RPBE, 19% in BEEF-vdW and 19% in r²SCAN+rVV10."], "agreement": {"margin": 0.05, "all methods": {"on_each_pair's_order": {"agree": 15, "disagree": 0}}, "RPBE against rev-vdW-DF2": {"on_each_pair's_order": {"agree": 15, "disagree": 0}, "mean_difference": 0.147, "mean_absolute_difference_as_percent_of_the_mean_size": 8.5}, "BEEF-vdW against rev-vdW-DF2": {"on_each_pair's_order": {"agree": 15, "disagree": 0}, "mean_difference": 0.0983, "mean_absolute_difference_as_percent_of_the_mean_size": 5.7}, "r²SCAN+rVV10 against rev-vdW-DF2": {"on_each_pair's_order": {"agree": 15, "disagree": 0}, "mean_difference": 0.182, "mean_absolute_difference_as_percent_of_the_mean_size": 10.5}}}, {"quantity": "the deep state's energy over that on the face, in eV", "methods_and_checks": ["Plane-wave PAW DFT in VASP 6.6.1, with its usual datasets at 450 eV. rev-vdW-DF2 made the structures, from the proposals of the learned potential PET-MAD. RPBE, BEEF-vdW and r²SCAN+rVV10 are single points on those, with all lengths scaled to each one's own lattice. The face is an ideal one, in a small cell with no other defect, and energies are electronic unless they say otherwise. The shallow zone is the first 2 to 3 Å under the face, and the deep one the next as many. The values are for one atom going under, while any others stay on the face. Our check against measurements, mostly quoted ones, had only lone atoms in pure metals, with no halogen and only two on a lattice site. It added the interstitials' zero-point energies. For the deepest H's energy against the enthalpy of solution in the bulk, in 14 cases (H), rev-vdW-DF2 was off by a mean 0.11 eV (24% of their mean size), and by 21% in the changes between them, which met our mark. The first figure is 42% in RPBE, 52% in BEEF-vdW and 23% in r²SCAN+rVV10. For the face's state against the deepest, beside the enthalpy of segregation, in 15 cases (C, S, Si and H), rev-vdW-DF2 was off by a mean 0.29 eV (23% of their mean size), and by 56% in the changes between them, which missed our mark. The first figure is 25% in RPBE, 25% in BEEF-vdW and 30% in r²SCAN+rVV10. Those on a lattice site were off by 0.70 eV (50%) and 0.75 eV (79%), against measurements that we had marked beforehand as weak. For the barriers against measured ones, most of which are of diffusion in the bulk and were set beside the inner hop's, in 15 cases (C, H, N and O), rev-vdW-DF2 was off by a mean 0.24 eV (18% of their mean size), and by 34% in the changes between them, which missed our mark. The first figure is 17% in RPBE, 19% in BEEF-vdW and 19% in r²SCAN+rVV10."], "agreement": {"margin": 0.05, "all methods": {"on_each_pair's_order": {"agree": 25, "disagree": 1, "too_close_to_tell": 2}}, "RPBE against rev-vdW-DF2": {"on_each_pair's_order": {"agree": 25, "disagree": 1, "too_close_to_tell": 2}, "mean_difference": 0.0525, "mean_absolute_difference_as_percent_of_the_mean_size": 5.4}, "BEEF-vdW against rev-vdW-DF2": {"on_each_pair's_order": {"agree": 25, "disagree": 1, "too_close_to_tell": 2}, "mean_difference": 0.0363, "mean_absolute_difference_as_percent_of_the_mean_size": 4.5}, "r²SCAN+rVV10 against rev-vdW-DF2": {"on_each_pair's_order": {"agree": 27, "disagree": 0, "too_close_to_tell": 1}, "mean_difference": 0.15, "mean_absolute_difference_as_percent_of_the_mean_size": 5.5}}}, {"quantity": "the barrier from the face to the shallow state, in eV", "methods_and_checks": ["Plane-wave PAW DFT in VASP 6.6.1, with its usual datasets at 450 eV. rev-vdW-DF2 made the structures, from the proposals of the learned potential PET-MAD. RPBE, BEEF-vdW and r²SCAN+rVV10 are single points on those, with all lengths scaled to each one's own lattice. The face is an ideal one, in a small cell with no other defect, and energies are electronic unless they say otherwise. The shallow zone is the first 2 to 3 Å under the face, and the deep one the next as many. The values are for one atom going under, while any others stay on the face. Our check against measurements, mostly quoted ones, had only lone atoms in pure metals, with no halogen and only two on a lattice site. It added the interstitials' zero-point energies. For the deepest H's energy against the enthalpy of solution in the bulk, in 14 cases (H), rev-vdW-DF2 was off by a mean 0.11 eV (24% of their mean size), and by 21% in the changes between them, which met our mark. The first figure is 42% in RPBE, 52% in BEEF-vdW and 23% in r²SCAN+rVV10. For the face's state against the deepest, beside the enthalpy of segregation, in 15 cases (C, S, Si and H), rev-vdW-DF2 was off by a mean 0.29 eV (23% of their mean size), and by 56% in the changes between them, which missed our mark. The first figure is 25% in RPBE, 25% in BEEF-vdW and 30% in r²SCAN+rVV10. Those on a lattice site were off by 0.70 eV (50%) and 0.75 eV (79%), against measurements that we had marked beforehand as weak. For the barriers against measured ones, most of which are of diffusion in the bulk and were set beside the inner hop's, in 15 cases (C, H, N and O), rev-vdW-DF2 was off by a mean 0.24 eV (18% of their mean size), and by 34% in the changes between them, which missed our mark. The first figure is 17% in RPBE, 19% in BEEF-vdW and 19% in r²SCAN+rVV10."], "agreement": {"margin": 0.05, "all methods": {"on_each_pair's_order": {"agree": 10, "disagree": 0}}, "RPBE against rev-vdW-DF2": {"on_each_pair's_order": {"agree": 10, "disagree": 0}, "mean_difference": 0.146, "mean_absolute_difference_as_percent_of_the_mean_size": 11.3}, "BEEF-vdW against rev-vdW-DF2": {"on_each_pair's_order": {"agree": 10, "disagree": 0}, "mean_difference": 0.094, "mean_absolute_difference_as_percent_of_the_mean_size": 7.3}, "r²SCAN+rVV10 against rev-vdW-DF2": {"on_each_pair's_order": {"agree": 10, "disagree": 0}, "mean_difference": 0.178, "mean_absolute_difference_as_percent_of_the_mean_size": 13.8}}}, {"quantity": "the barrier from the shallow state to the deep state, in eV"}, {"quantity": "the barrier from the face to the deep state, in eV", "methods_and_checks": ["Plane-wave PAW DFT in VASP 6.6.1, with its usual datasets at 450 eV. rev-vdW-DF2 made the structures, from the proposals of the learned potential PET-MAD. RPBE, BEEF-vdW and r²SCAN+rVV10 are single points on those, with all lengths scaled to each one's own lattice. The face is an ideal one, in a small cell with no other defect, and energies are electronic unless they say otherwise. The shallow zone is the first 2 to 3 Å under the face, and the deep one the next as many. The values are for one atom going under, while any others stay on the face. Our check against measurements, mostly quoted ones, had only lone atoms in pure metals, with no halogen and only two on a lattice site. It added the interstitials' zero-point energies. For the deepest H's energy against the enthalpy of solution in the bulk, in 14 cases (H), rev-vdW-DF2 was off by a mean 0.11 eV (24% of their mean size), and by 21% in the changes between them, which met our mark. The first figure is 42% in RPBE, 52% in BEEF-vdW and 23% in r²SCAN+rVV10. For the face's state against the deepest, beside the enthalpy of segregation, in 15 cases (C, S, Si and H), rev-vdW-DF2 was off by a mean 0.29 eV (23% of their mean size), and by 56% in the changes between them, which missed our mark. The first figure is 25% in RPBE, 25% in BEEF-vdW and 30% in r²SCAN+rVV10. Those on a lattice site were off by 0.70 eV (50%) and 0.75 eV (79%), against measurements that we had marked beforehand as weak. For the barriers against measured ones, most of which are of diffusion in the bulk and were set beside the inner hop's, in 15 cases (C, H, N and O), rev-vdW-DF2 was off by a mean 0.24 eV (18% of their mean size), and by 34% in the changes between them, which missed our mark. The first figure is 17% in RPBE, 19% in BEEF-vdW and 19% in r²SCAN+rVV10."], "agreement": {"margin": 0.05, "all methods": {"on_each_pair's_order": {"agree": 1, "disagree": 0}}, "RPBE against rev-vdW-DF2": {"on_each_pair's_order": {"agree": 1, "disagree": 0}, "mean_difference": 0.04, "mean_absolute_difference_as_percent_of_the_mean_size": 6.0}, "BEEF-vdW against rev-vdW-DF2": {"on_each_pair's_order": {"agree": 1, "disagree": 0}, "mean_difference": 0.115, "mean_absolute_difference_as_percent_of_the_mean_size": 6.6}, "r²SCAN+rVV10 against rev-vdW-DF2": {"on_each_pair's_order": {"agree": 1, "disagree": 0}, "mean_difference": 0.5, "mean_absolute_difference_as_percent_of_the_mean_size": 8.8}}}]}